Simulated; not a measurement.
{"formula": "Pd5Pt", "space_group": "Cmmm", "property": "magnetic ordering temperature, exchange couplings and magnons", "method": {"name": "r²SCAN linear response, with a classical Monte Carlo", "program": "The DFT code and UppASD 6.0.2"}, "notes": ["The spins are turned slightly, with all the electrons free to relax, and the energy is mapped on E = −Σ J e·e over pairs of unit vectors, so a positive J favours parallel spins.", "The Curie–Weiss temperature is much rougher than an ordering temperature, and can have the wrong sign where couplings compete.", "A coupling's neighbours are the number of such pairs that an atom of its first site has, on average.", "An element's sites are numbered as they come in the structure.", "The values leave out spin–orbit coupling.", "The remaining notes are on the crystal's structure and ground state.", "The magnetic orders were compared without spin–orbit coupling, which is strong on Pt, and can change which is lowest."], "caution": "Some of these results are doubtful; see the notes after them.", "values": {"curie_temperature_K": 299, "mean_field_temperature_K": 384, "curie_weiss_temperature_K": 383, "model_keeps_the_order": true, "magnon_bandwidth_meV": 769, "mean_spins_with_what_they_induce_μB": {"Pd1": 0.29, "Pd2": 0.38, "Pd3": 0.35, "Pt": 0.43}, "chief_couplings": [{"pair": "Pd1–Pd2", "distance_Å": 2.77, "neighbours": 4, "J_meV": 4.5}, {"pair": "Pd1–Pt", "distance_Å": 2.76, "neighbours": 4, "J_meV": 7.0}, {"pair": "Pd3–Pd3", "distance_Å": 2.77, "neighbours": 2, "J_meV": 7.3}, {"pair": "Pd2–Pt", "distance_Å": 2.77, "neighbours": 2, "J_meV": 12.2}, {"pair": "Pd2–Pd3", "distance_Å": 2.77, "neighbours": 6, "J_meV": 7.0}, {"pair": "Pd3–Pt", "distance_Å": 2.77, "neighbours": 2, "J_meV": 10.6}, {"pair": "Pd2–Pd2", "distance_Å": 2.78, "neighbours": 2, "J_meV": 7.2}]}, "structure": {"cell": {"a": 3.908, "b": 11.779, "c": 3.912}, "sites": [["Pd", "2a", 0, 0, 0], ["Pd", "4i", 0, 0.3339, 0], ["Pd", "4j", 0, 0.1669, 0.5], ["Pt", "2c", 0.5, 0, 0.5]], "relaxed_in": "r²SCAN", "starting_structure": "a calculated one from the Alexandria database"}, "ground_state": {"method": "r²SCAN", "program": "dft", "energy_above_hull_meV_per_atom": 4, "magnetic_order": "ferromagnetic"}, "notes_on_the_results": {"notes": ["In this calculation it is a metal.", "All of one atom's couplings add up to: Pd1 +67.3, Pd2 +107, Pd3 +93.3, Pt +115 meV. The model fades them out between 12 and 24 Å, and each sum is of the faded ones, though the chief couplings are given whole. Couplings that aren't listed change these sums markedly.", "In the model this order is stable against every small turn, so no spiral, canting or other order lies lower.", "Moments this small change their size as they turn, which the model leaves out, so the temperatures may be wrong by a factor of two or more.", "The magnons are from linear spin-wave theory without anisotropy, and the stiffness D of ħω = Dq² is 431 meV Å². That is an exchange stiffness A of 4.2 pJ/m. But the long waves depend too much on distant couplings for that to be given as a value. The higher magnons would be broadened by the electrons' spin flips. The model holds these small moments at a fixed size, so its magnons may be far off.", "The response is on a k-mesh of 972 points, with a smearing of 0.1 eV.", "A metal's distant couplings converge slowly. In our test on 142 metals of up to 16 atoms, by the force theorem, a k-mesh 1.5 times as fine, with the couplings faded out by 36 Å, changed the mean-field temperature by a median 1%. It changed those stiffnesses and magnon speeds that we would give as values by a median 3%, and one in ten by over 14%, and it reversed the order's stability against small turns in 9 of the metals.", "The remaining notes are on the crystal's structure and ground state.", "DFT often gives a metal weak moments that the real one lacks, so this one's may not be real."]}, "run_times": {"this_property": ["r²SCAN single point (6 atoms, 200 k-points, spin-polarised, light settings): 18 s on 4 vCPUs (Intel Xeon).", "r²SCAN single point with exchange couplings (6 atoms, 972 k-points, spin-polarised): 7.7 min on 8 vCPUs (Intel Xeon).", "UppASD, classical Heisenberg Monte Carlo temperature scan with the model's ground state and spin waves (6 spins and 11,652 couplings per cell, supercells of some thousands of spins): 12 min on 4 vCPUs (AMD EPYC).", "Together these used 1.8 vCPU-hours."]}}